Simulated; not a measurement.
{"material": "amorphous SiO₂/largely crystalline HfO₂ with an oxide layer of 50% Gd and 50% Zr", "family": "dipole layers between amorphous silica and largely crystalline hafnia", "design": {"dopant": "Gd", "codopant": "Zr", "share": 50}, "added_cations_1e14_per_cm2": {"Gd": 3.63, "Zr": 3.63}, "method": "Learned potentials made this structure. NEP89 quenched the two films, and PET-MAD relaxed them, and then, with every mass set to 25 u, melted the middle of the stack at 5000 K, held it at 3200 K for 4.5 ps, cooled it to 1400 K in 9 ps and then to 100 K, and relaxed it. r²SCAN in VASP at 420 eV (PAW, Γ point, dipole correction) then relaxed it for up to 12 steps, towards 0.12 eV/Å. Atoms tagged 0 stayed where the potentials put them, and those tagged 2 moved as one body. A threshold shift is the vacuum step of a blank, which is the same stack with a layer of HfO₂, less this stack's. The learned potential is poor for open 4f shells, so it melted Y in place of Gd, and only the DFT relaxation tells the two apart. There Gd is trivalent, with its 4f electrons held in the core, so their levels are left out of the gap. Our DFT code has no PAW file of Eu, Gd or Yb with 4f in the core, so VASP calculated these cells. The undoped ones are our DFT code's.", "check_against_measurements": "This method missed its check: for six elements, differences between mean shifts were 0.32 V off, where 0.25 was allowed and predicting no change gives 0.44. That supports a large change's direction, and not its size. The other quantities are unchecked. Measured with Gd alone, in other stacks: about −0.35 V from a cap of unknown dose, though +0.11 V without the gate's silicon overlayer (Caraveo-Frescas et al., Applied Physics Letters, 2012). No measured shift was compared for Zr.", "limits": "There is no silicon channel, gate metal or fixed charge, and the layer was put at the interface by hand. The potentials have no explicit long-range electrostatics. PET-MAD's energies favour large dipoles more than r²SCAN's do, so it probably exaggerates differences between layers. The slab's free faces can set its gap. The melt's height is fixed by an assumed volume for each oxide, which the added thickness mostly repeats.", "note": "This is one small glass. Its step scatters from glass to glass by 0.6 to 1.2 V, depending on the layer, so only the mean of many is a prediction. A state's shares are of its weight inside VASP's PAW spheres, and another division would give other shares.", "zero_of_the_shifts": "The blank only adds HfO₂ to HfO₂, which should shift nothing, yet its vacuum step lies 0.26 ± 0.05 V from that of the stack with no layer, for an unknown cause. So the zero of these shifts is unsure by about that much, and those from the blank were mostly more negative than the measured ones. This layer's mean shift is negative from the blank and positive from the stack with no layer, so the calculation doesn't show which way it moves a threshold.", "threshold_shift_of_all_cells_V": {"mean": -0.202, "standard_error": 0.063, "cells": 128, "mean_from_the_stack_with_no_layer": 0.063}, "r2SCAN": {"vacuum_step_hafnia_less_silica_eV": -0.427, "slab_gap_eV": 3.955, "highest_filled_state_shares": {"O": 0.94, "Si": 0.0, "Hf": 0.04, "Gd": 0.02, "Zr": 0.0}, "lowest_empty_state_shares": {"O": 0.48, "Si": 0.36, "Hf": 0.01, "Gd": 0.11, "Zr": 0.04}, "threshold_shift_V": -1.143, "largest_force_left_eV_per_angstrom": 0.192, "dopants": {"Gd": {"effective_coordination_number": 4.95, "oxygen_bond_angstrom": 2.248, "share_of_its_oxygens_on_Si": 0.4, "share_of_its_oxygens_on_Hf": 0.5}, "Zr": {"effective_coordination_number": 4.82, "oxygen_bond_angstrom": 2.05, "share_of_its_oxygens_on_Si": 0.33, "share_of_its_oxygens_on_Hf": 0.5}}, "Si_O_Si_bridges": 43, "oxygens_on_one_Si": 10, "O_O_bonds": 0}, "structure_from_the_learned_potentials": {"cell_angstrom": [10.5, 10.5, 29.0], "elements": "O Si Si O O Si Si O O Si O O O O O O Si Si O O O O O Si O O O O O Si O O Si Si Si O O O O O Si O Si O O Si O Si O O O O O O Si Si Si O Si O Si O O O O O Si Si Si O O O O O O O Hf O O Hf Hf O Hf O Hf O O Hf O O O Hf O O Hf O Hf O O Hf O O O O Hf O O O Hf Hf O O O Hf O Hf O Hf O O O Hf O Hf O Hf O O O Hf O O Hf O O Hf O Hf O O O Hf O O O O O O Gd O O O O O O O Gd Zr Zr O Zr Zr O O Gd Gd", "tags": "0111011010010010000011001111000001011000110100110100011000110100110110001221211212112121121222211112112222122112222121112112211212111221221121221111111111111111111111", "positions_angstrom": [[3.617, 1.126, 7.254], [9.791, 3.043, 10.857], [6.407, 1.264, 10.679], [7.336, 0.54, 9.565], [2.63, 7.328, 5.427], [4.97, 9.305, 11.766], [1.979, 1.77, 11.144], [6.095, 4.151, 5.664], [6.148, 9.127, 12.857], [1.507, 3.139, 6.05], [9.418, 0.23, 5.881], [2.086, 8.342, 9.923], [2.141, 4.634, 5.811], [0.182, 6.115, 5.873], [6.008, 2.714, 10.021], [10.441, 2.784, 5.717], [6.279, 2.517, 5.854], [1.749, 6.162, 6.203], [7.219, 9.412, 6.732], [8.988, 1.961, 7.804], [1.415, 0.242, 11.041], [9.175, 3.088, 12.346], [2.459, 2.173, 5.153], [8.832, 9.543, 6.833], [3.516, 2.103, 15.222], [5.215, 0.166, 10.914], [8.839, 8.537, 13.359], [5.195, 7.793, 11.065], [9.32, 8.074, 6.437], [2.61, 7.685, 8.522], [4.846, 8.746, 6.194], [6.202, 2.205, 7.453], [6.778, 5.261, 6.654], [8.033, 2.326, 13.223], [9.443, 6.507, 6.809], [9.531, 1.564, 10.227], [7.084, 1.548, 12.118], [1.699, 2.822, 7.645], [9.465, 6.393, 8.44], [7.808, 2.2, 5.402], [10.461, 8.434, 13.592], [6.872, 6.27, 9.976], [3.26, 8.761, 5.97], [0.364, 7.001, 14.26], [5.09, 1.649, 5.138], [9.194, 1.832, 6.179], [2.928, 1.809, 9.82], [1.942, 9.238, 11.286], [9.324, 9.931, 8.332], [9.097, 4.247, 9.965], [3.969, 6.852, 8.836], [2.619, 8.9, 7.448], [6.53, 4.688, 8.154], [9.094, 6.635, 11.116], [2.351, 2.499, 14.14], [3.077, 2.262, 8.281], [6.088, 8.315, 7.1], [6.265, 6.781, 6.61], [8.707, 5.846, 9.813], [0.912, 3.004, 10.974], [3.602, 1.123, 5.623], [2.659, 1.914, 12.612], [8.343, 5.433, 6.31], [1.749, 6.509, 7.81], [7.324, 3.34, 14.198], [6.024, 0.6, 14.781], [5.746, 3.326, 8.531], [8.813, 0.855, 8.984], [5.456, 7.13, 9.604], [5.972, 8.356, 8.733], [3.092, 10.142, 5.12], [4.138, 3.494, 8.381], [1.158, 0.741, 17.985], [0.172, 7.93, 21.856], [0.22, 9.682, 23.811], [9.232, 9.824, 19.498], [1.586, 9.68, 22.336], [9.203, 2.378, 19.608], [3.895, 1.022, 18.042], [6.835, 2.673, 22.355], [10.394, 7.937, 19.755], [5.424, 0.928, 21.866], [7.568, 2.787, 18.145], [4.012, 2.622, 20.003], [9.427, 4.424, 23.447], [6.287, 7.912, 18.154], [8.279, 9.677, 23.877], [10.183, 4.24, 19.736], [1.064, 4.452, 18.381], [7.946, 4.423, 22.068], [3.665, 4.52, 18.155], [6.835, 6.174, 22.354], [3.022, 9.678, 23.871], [8.281, 6.177, 23.876], [1.586, 2.679, 22.334], [6.559, 9.638, 20.155], [5.063, 7.856, 19.847], [3.974, 6.147, 20.082], [4.483, 6.2, 15.476], [6.838, 9.675, 22.35], [1.288, 9.678, 20.227], [4.0, 9.684, 19.797], [5.465, 2.673, 23.827], [5.42, 4.423, 21.868], [1.585, 6.18, 22.336], [2.701, 7.93, 22.052], [6.373, 4.525, 18.424], [7.95, 7.925, 22.063], [9.425, 7.926, 23.446], [4.985, 4.392, 19.798], [6.563, 6.322, 20.232], [5.421, 7.919, 21.868], [8.28, 2.673, 23.88], [9.427, 0.927, 23.445], [5.466, 6.172, 23.827], [2.692, 9.7, 18.239], [0.17, 4.428, 21.855], [5.229, 0.929, 19.737], [6.546, 0.724, 18.025], [8.835, 4.404, 18.203], [0.222, 2.679, 23.812], [4.987, 1.303, 16.241], [6.568, 2.548, 20.079], [4.168, 4.427, 23.449], [5.465, 9.676, 23.818], [2.414, 6.051, 18.469], [1.062, 8.326, 18.1], [2.704, 0.928, 22.05], [6.079, 2.92, 16.557], [4.168, 7.926, 23.449], [1.327, 6.436, 20.152], [3.671, 7.736, 18.185], [0.055, 0.874, 19.751], [2.7, 4.432, 22.053], [0.221, 6.177, 23.813], [7.704, 9.498, 18.235], [0.174, 0.933, 21.855], [4.17, 0.926, 23.447], [9.0, 2.002, 16.9], [1.215, 2.592, 20.217], [7.952, 0.926, 22.06], [7.734, 6.064, 18.505], [3.023, 2.678, 23.863], [3.023, 6.18, 23.868], [0.983, 1.903, 14.791], [7.484, 5.896, 16.397], [3.828, 9.572, 16.427], [3.381, 9.251, 12.096], [7.327, 7.18, 12.245], [2.292, 4.094, 14.027], [0.86, 8.563, 12.263], [8.665, 9.832, 16.373], [0.29, 9.452, 14.853], [9.295, 6.136, 19.959], [1.64, 6.364, 16.577], [6.543, 5.832, 13.555], [10.356, 7.735, 16.365], [6.378, 4.853, 15.212], [4.945, 7.886, 16.458], [6.562, 8.479, 15.585], [7.41, 9.816, 14.465], [10.027, 0.914, 15.707], [8.946, 7.743, 18.089], [8.726, 1.068, 14.086], [2.366, 6.021, 14.659], [2.466, 2.715, 18.393]]}, "structure_after_r2SCAN": {"cell_angstrom": [10.5, 10.5, 29.0], "elements": "O Si Si O O Si Si O O Si O O O O O O Si Si O O O O O Si O O O O O Si O O Si Si Si O O O O O Si O Si O O Si O Si O O O O O O Si Si Si O Si O Si O O O O O Si Si Si O O O O O O O Hf O O Hf Hf O Hf O Hf O O Hf O O O Hf O O Hf O Hf O O Hf O O O O Hf O O O Hf Hf O O O Hf O Hf O Hf O O O Hf O Hf O Hf O O O Hf O O Hf O O Hf O Hf O O O Hf O O O O O O Gd O O O O O O O Gd Zr Zr O Zr Zr O O Gd Gd", "tags": "0111011010010010000011001111000001011000110100110100011000110100110110001221211212112121121222211112112222122112222121112112211212111221221121221111111111111111111111", "positions_angstrom": [[3.617, 1.126, 7.254], [9.759, 3.06, 10.85], [6.387, 1.257, 10.663], [7.314, 0.529, 9.542], [2.63, 7.328, 5.427], [4.876, 9.32, 11.716], [1.908, 1.767, 11.089], [6.095, 4.151, 5.664], [6.024, 9.107, 12.811], [1.507, 3.139, 6.05], [9.418, 0.23, 5.881], [2.039, 8.322, 9.901], [2.141, 4.634, 5.811], [0.182, 6.115, 5.873], [6.01, 2.715, 10.011], [10.441, 2.784, 5.717], [6.279, 2.517, 5.854], [1.749, 6.162, 6.203], [7.219, 9.412, 6.732], [8.988, 1.961, 7.804], [1.331, 0.252, 10.876], [9.179, 3.075, 12.349], [2.459, 2.173, 5.153], [8.832, 9.543, 6.833], [3.245, 2.206, 15.2], [5.176, 0.172, 10.865], [8.652, 8.661, 13.232], [5.104, 7.8, 11.028], [9.32, 8.074, 6.437], [2.61, 7.685, 8.522], [4.846, 8.746, 6.194], [6.202, 2.205, 7.453], [6.778, 5.261, 6.654], [8.007, 2.333, 13.214], [9.443, 6.507, 6.809], [9.482, 1.579, 10.232], [7.072, 1.543, 12.089], [1.699, 2.822, 7.645], [9.465, 6.393, 8.44], [7.808, 2.2, 5.402], [10.263, 8.446, 13.456], [6.833, 6.265, 9.961], [3.26, 8.761, 5.97], [0.011, 6.919, 13.956], [5.09, 1.649, 5.138], [9.194, 1.832, 6.179], [2.933, 1.829, 9.822], [1.852, 9.269, 11.221], [9.324, 9.931, 8.332], [9.055, 4.264, 9.972], [3.969, 6.852, 8.836], [2.619, 8.9, 7.448], [6.53, 4.688, 8.154], [9.058, 6.678, 11.105], [2.088, 2.477, 14.081], [3.077, 2.262, 8.281], [6.088, 8.315, 7.1], [6.265, 6.781, 6.61], [8.693, 5.864, 9.816], [0.884, 3.031, 10.888], [3.602, 1.123, 5.623], [2.49, 1.828, 12.599], [8.343, 5.433, 6.31], [1.749, 6.509, 7.81], [7.283, 3.391, 14.134], [5.73, 0.662, 14.494], [5.746, 3.326, 8.531], [8.797, 0.852, 8.986], [5.439, 7.13, 9.594], [5.972, 8.356, 8.733], [3.092, 10.142, 5.12], [4.138, 3.494, 8.381], [0.725, 0.608, 17.596], [-0.261, 7.88, 21.524], [-0.212, 9.631, 23.479], [8.817, 9.819, 19.208], [1.154, 9.63, 22.004], [8.8, 2.411, 19.502], [3.486, 0.9, 17.758], [6.403, 2.623, 22.022], [9.992, 7.916, 19.459], [4.992, 0.878, 21.534], [7.23, 2.724, 17.951], [3.635, 2.598, 19.608], [8.994, 4.374, 23.114], [5.901, 7.8, 17.911], [7.847, 9.627, 23.544], [9.834, 4.22, 19.446], [0.667, 4.45, 18.031], [7.514, 4.373, 21.736], [3.292, 4.525, 17.823], [6.403, 6.124, 22.022], [2.59, 9.628, 23.538], [7.848, 6.127, 23.544], [1.154, 2.629, 22.001], [6.149, 9.578, 19.837], [4.65, 7.797, 19.548], [3.555, 6.101, 19.758], [4.258, 6.185, 15.214], [6.406, 9.625, 22.018], [0.87, 9.667, 19.884], [3.59, 9.615, 19.509], [5.033, 2.623, 23.495], [4.987, 4.372, 21.536], [1.153, 6.13, 22.004], [2.269, 7.88, 21.72], [5.988, 4.535, 18.029], [7.517, 7.875, 21.731], [8.993, 7.876, 23.114], [4.609, 4.375, 19.442], [6.128, 6.22, 19.936], [4.988, 7.869, 21.535], [7.847, 2.623, 23.548], [8.995, 0.876, 23.113], [5.034, 6.121, 23.495], [2.306, 9.607, 17.938], [-0.263, 4.378, 21.523], [4.788, 0.87, 19.428], [6.109, 0.641, 17.729], [8.452, 4.333, 17.948], [-0.21, 2.629, 23.48], [4.74, 1.232, 16.035], [6.147, 2.52, 19.75], [3.736, 4.377, 23.116], [5.032, 9.625, 23.485], [2.013, 6.024, 18.171], [0.675, 8.171, 17.826], [2.271, 0.877, 21.718], [5.853, 2.832, 16.31], [3.736, 7.876, 23.116], [0.904, 6.364, 19.851], [3.28, 7.71, 17.877], [-0.391, 0.872, 19.426], [2.267, 4.382, 21.72], [-0.211, 6.127, 23.481], [7.304, 9.418, 17.945], [-0.258, 0.883, 21.522], [3.737, 0.876, 23.115], [8.743, 1.756, 16.968], [0.84, 2.532, 19.839], [7.52, 0.876, 21.728], [7.376, 6.017, 18.272], [2.59, 2.628, 23.531], [2.59, 6.13, 23.536], [0.762, 1.843, 14.762], [7.414, 5.979, 16.115], [3.459, 9.525, 16.114], [3.286, 9.295, 12.027], [7.214, 7.155, 12.23], [1.953, 4.048, 13.827], [0.752, 8.638, 12.195], [8.448, 9.749, 16.186], [0.131, 9.324, 14.799], [8.897, 6.076, 19.686], [1.351, 6.306, 16.236], [6.275, 5.74, 13.394], [9.894, 7.469, 16.101], [6.205, 4.824, 15.097], [4.603, 7.88, 16.198], [6.269, 8.681, 15.572], [7.222, 9.929, 14.36], [9.931, 0.748, 15.791], [8.528, 7.718, 17.916], [8.6, 1.072, 14.1], [2.106, 6.03, 14.304], [2.105, 2.688, 17.944]]}, "run_times": ["melt and quench of 2 cells with the learned potential PET-MAD, 64 runs (166 atoms): 2,068 to 4,930 s each on 4 vCPUs (AMD EPYC, Intel Xeon).", "r²SCAN relaxation in VASP, 128 runs (166 atoms): 1,004 to 11,550 s each on 16 vCPUs (AMD EPYC, Intel Xeon).", "HSE06 single point in VASP, 4 runs (166 atoms): 1,607 to 2,056 s each on 16 vCPUs (AMD EPYC, Intel Xeon)."]}